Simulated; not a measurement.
{"formula": "BaLa2MnS5", "space_group": "I4/mcm", "property": "magnetic ordering temperature, exchange couplings and magnons", "method": {"name": "r²SCAN linear response, with a classical Monte Carlo", "program": "The DFT code and UppASD 6.0.2", "known_error": "On insulators it came within a fifth of the measured ordering temperature for 10 of 16 in our first test, but within a quarter for only 3 of 11 in a second, where it gave 0.5 to 5 times the measured one."}, "notes": ["The spins are turned slightly, with all the electrons free to relax, and the energy is mapped on E = −Σ J e·e over pairs of unit vectors, so a positive J favours parallel spins.", "The magnons are from linear spin-wave theory without anisotropy.", "The response is on a k-mesh of 75 points, with 192 empty bands and a smearing of 0.05 eV.", "The Curie–Weiss temperature is much rougher than an ordering temperature, and can have the wrong sign where couplings compete.", "A coupling's neighbours are the number of such pairs that an atom of its first site has, on average.", "With the same couplings, quantum spins S would have mean-field and Curie–Weiss temperatures (S + 1)/S times as large as these classical ones.", "For Cr, Mn, Fe and Ni, r²SCAN's couplings are about 1.1 to 1.7 times too strong (judging by Alaei et al., arXiv:2504.15764). Classical spins order too low, which partly hides that in the temperature.", "The remaining notes are on the crystal's structure and ground state.", "r²SCAN can choose the wrong magnetic order, or give one to a crystal that really has none."], "caution": "The crystal's structure or ground state is in some doubt; see the notes after the results.", "structure": {"cell": {"a": 8.023, "c": 13.817}, "sites": [["Ba", "4a", 0, 0, 0.25], ["La", "8h", 0.1627, 0.6627, 0], ["Mn", "4b", 0, 0.5, 0.25], ["S", "4c", 0, 0, 0], ["S", "16l", 0.1514, 0.6514, 0.3646]], "relaxed_in": "r²SCAN", "starting_structure": "a measured one from the Crystallography Open Database"}, "values": {"neel_temperature_K": 67, "mean_field_temperature_K": 93, "curie_weiss_temperature_K": -91, "model_keeps_the_order": true, "magnon_bandwidth_meV": 9.9, "fastest_magnon_speed_km_per_s": 7.3, "slowest_magnon_speed_km_per_s": 4.4, "mean_spins_with_what_they_induce_μB": {"Mn": 4.96}, "chief_couplings": [{"pair": "Mn–Mn", "distance_Å": 5.67, "neighbours": 4, "spins": "opposed", "J_meV": -2.9}, {"pair": "Mn–Mn", "distance_Å": 6.91, "neighbours": 2, "spins": "opposed", "J_meV": -5.67}, {"pair": "Mn–Mn", "distance_Å": 8.94, "neighbours": 8, "spins": "parallel", "J_meV": 0.05}, {"pair": "Mn–Mn", "distance_Å": 10.59, "neighbours": 8, "spins": "opposed", "J_meV": -0.22}]}, "measured": ["The measured magnetic order is antiferromagnetic, in a collinear pattern, at 7 K, by neutron diffraction, on a powder (Wakeshima et al., Journal of Materials Chemistry, 2000).", "The measured Néel temperature is 58.5 K, by magnetic susceptibility and specific heat, on a polycrystal (Hinatsu and Wakeshima, Journal of Solid State Chemistry, 2000).", "A real order can be non-collinear, or repeat over a longer distance than any of the few arrangements that are calculated."], "ground_state": {"method": "r²SCAN", "program": "dft", "energy_above_hull_meV_per_atom": 0, "magnetic_order": "antiferromagnetic"}, "notes_on_the_results": {"notes": ["In this calculation it is an insulator.", "All of one atom's couplings add up to: Mn +24.1 meV. In such a sum each counts as positive where it favours this order. The model fades them out between 7 and 14 Å, and each sum is of the faded ones, though the chief couplings are given whole. In the model, parallel spins lie 24 meV per spin above this order, with the structure held.", "In the model this order is stable against every small turn, so no spiral, canting or other order lies lower.", "The remaining notes are on the crystal's structure and ground state.", "Without a U, the gap in r²SCAN of a compound with moments on an open d shell can be several times too narrow."]}, "run_times": {"this_property": ["r²SCAN single point (18 atoms, 32 k-points, spin-polarised, light settings): 19 s on 4 vCPUs (AMD EPYC).", "r²SCAN single point with exchange couplings (18 atoms, 75 k-points, spin-polarised): 4.0 min on 16 vCPUs (AMD EPYC).", "UppASD, classical Heisenberg Monte Carlo temperature scan with the model's ground state and spin waves (2 spins and 48 couplings per cell, supercells of some thousands of spins): 23 s on 16 vCPUs (AMD EPYC).", "Together these used 72 vCPU-minutes."]}}